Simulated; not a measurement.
{"formula": "Ca3Zn8", "space_group": "Immm", "property": "Bader charges", "method": {"name": "r²SCAN, with Bader's analysis of the density", "program": "our DFT code", "known_error": "In our tests on over 100 crystals, our DFT code's and VASP's mean charges of an element differed by 0.01 e in the median, and by about 0.3 e at most, in perchlorates, where our DFT code's match a calculation with all the electrons."}, "notes": ["Sites are numbered by element in the order of the structure's list, and are given only where an element's atoms differ by 0.05 e or more.", "A Bader charge is not an oxidation state: in a salt it's usually smaller, and in an alloy it also counts how the atoms share the space.", "Our own script averages the atoms' charges, and gives any maximum of the density on a bond between two like atoms of a non-metal or metalloid to those atoms.", "Electrons between the atoms, as in an electride, count as an atom's unless the density has a maximum there."], "structure": {"cell": {"a": 3.945, "b": 4.295, "c": 26.316}, "sites": [["Ca", "2a", 0, 0, 0], ["Ca", "4j", 0.5, 0, 0.3515], ["Zn", "4i", 0, 0, 0.2528], ["Zn", "4i", 0, 0, 0.4515], ["Zn", "4j", 0.5, 0, 0.0974], ["Zn", "4j", 0.5, 0, 0.1927]], "relaxed_in": "r²SCAN", "starting_structure": "a calculated one from the Alexandria database"}, "values": {"mean_charges_e": {"Ca": 1.38, "Zn": -0.52}, "charges_of_unlike_sites_e": {"Zn1": -0.23, "Zn2": -0.68, "Zn3": -0.64, "Zn4": -0.53}, "mean_basin_volumes_Å3": {"Ca": 14.7, "Zn": 22.4}}, "ground_state": {"method": "r²SCAN", "program": "our DFT code", "energy_above_hull_meV_per_atom": 30, "magnetic_order": "none"}, "run_times": {"this_property": ["Our DFT code, r²SCAN single point with Bader charges (11 atoms, 392 k-points): 52 s on 4 vCPUs (AMD EPYC)."]}}